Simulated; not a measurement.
{"formula": "YZrRuIr", "space_group": "P4mm", "property": "relaxed structure and formation energy", "method": {"name": "r²SCAN", "program": "dft", "known_error": "On alloys and other crystals with few anions or none in our tests, it missed measured formation enthalpies by 0.05 eV per atom and volumes by 1.5% on average. Its competing phases and elements may have used any of our builds. Put on one zero, their energies agreed within 0.13 meV per atom in nine of ten, but about one magnetic run in fifty ended in another state."}, "notes": ["A learned potential took the relaxation's first steps, and DFT finished it. No distortion of lower symmetry was looked for, except any that an order of spins or orbitals brings, so the crystal may be unstable against one.", "The values with spin–orbit coupling rest on a further run, with no atom moved. All the others leave it out.", "The hull is built from a list of measured and predicted phases of these elements, in the same method. Most of those were relaxed by a learned potential and then loosely by DFT, which in a few left the potential's cell as it was.", "In our tests the cohesive energies of 22 transition metals missed by 0.4 eV per atom on average, and a compound carries its elements' errors in proportion.", "The states at the Fermi level are averaged over about 0.1 eV.", "Our list of phases has no other structure of this formula, so none was compared."], "structure": {"cell": {"a": 3.341, "c": 6.704}, "sites": [["Y", "1a", 0, 0, 0], ["Zr", "1a", 0, 0, 0.4963], ["Ru", "1b", 0.5, 0.5, 0.2709], ["Ir", "1b", 0.5, 0.5, 0.7292]], "relaxed_in": "r²SCAN", "before_relaxation": {"source": "a calculated one from the Alexandria database", "space_group": "P4mm", "cell": {"a": 3.373, "c": 6.675}, "sites": [["Y", "1a", 0, 0, 0], ["Zr", "1a", 0, 0, 0.4993], ["Ru", "1b", 0.5, 0.5, 0.2697], ["Ir", "1b", 0.5, 0.5, 0.7306]]}}, "values": {"formation_energy_eV_per_atom": -0.75, "energy_above_hull_meV_per_atom": 41, "cohesive_energy_eV_per_atom": 6.56, "band_gap_eV": 0.0, "states_at_fermi_level_per_eV_per_atom": 0.27, "unenhanced_sommerfeld_coefficient_mJ_per_K2_per_mol_of_atoms": 0.63, "density_g_per_cm3": 10.51, "volume_Å3_per_atom": 18.7, "magnetic_order": "none", "formation_energy_with_spin_orbit_eV_per_atom": -0.74, "band_gap_with_spin_orbit_eV": 0.0, "states_at_fermi_level_with_spin_orbit_per_eV_per_atom": 0.27, "dimensions_of_bonding": 3, "is_polar": true, "nearest_neighbours_Å": {"Zr–Ru": 2.8, "Zr–Ir": 2.83, "Y–Ir": 2.98}, "neighbours": {"Y": "4 Ir at 2.98 Å, 4 Ru at 2.98 Å, 2 Zr at 3.33 and 3.38 Å and 4 Y at 3.34 Å", "Zr": "4 Ru at 2.80 Å, 4 Ir at 2.83 Å, 2 Y at 3.33 and 3.38 Å and 4 Zr at 3.34 Å", "Ru": "4 Zr at 2.80 Å, 4 Y at 2.98 Å, 1 Ir at 3.07 Å and 4 Ru at 3.34 Å", "Ir": "4 Zr at 2.83 Å, 4 Y at 2.98 Å, 1 Ru at 3.07 Å and 4 Ir at 3.34 Å"}, "lowest_mixture_of_other_formulas": [{"formula": "ZrRu", "space_group": "Pm-3m", "share_of_atoms": 0.5, "formation_energy_eV_per_atom": -0.72, "structure_is_from": "the Materials Project"}, {"formula": "Y4Ir3", "space_group": "R-3m", "share_of_atoms": 0.35, "formation_energy_eV_per_atom": -0.859, "structure_is_from": "Alexandria"}, {"formula": "YIr2", "space_group": "Fd-3m", "share_of_atoms": 0.15, "formation_energy_eV_per_atom": -0.872, "structure_is_from": "the Materials Project"}], "energy_above_that_mixture_meV_per_atom": 41}, "notes_on_the_results": {"notes": ["The formation energy is relative to hcp Y (ferromagnetic in r²SCAN, unlike the real metal; the moments lower that metal by about 40 meV per Y atom), ω-Zr (lower in r²SCAN than its usual form), hcp Ru and fcc Ir.", "No lower state came from starting with parallel or opposed spins. The first, coarse run had moments, which died in the relaxation.", "It has no gap, as the valence and conduction bands overlap, by at least 0.48 eV.", "With spin–orbit coupling it has no gap, as the valence and conduction bands overlap by at least 0.39 eV. Without it there is none, as they overlap by at least 0.48 eV. The two overlaps come from different k-points, so a change in them needn't all be the coupling's."]}, "run_times": {"relaxation_and_ground_state": ["The learned potential PET-MAD, first guess at the structure, which DFT may not use (4 atoms): 11 s on 4 vCPUs (AMD EPYC).", "r²SCAN single point, 11 runs: from 4 s (4 atoms, 432 k-points, light settings) to 37 s (8 atoms, 216 k-points, spin-polarised, light settings) on 4 vCPUs, summing to 2.6 min.", "r²SCAN relaxation, 2 runs (4 atoms, 486 k-points, spin-polarised, 5 steps): 17 to 24 s each on 4 vCPUs (AMD EPYC).", "r²SCAN relaxation (4 atoms, 2,744 k-points, 6 steps): 12 s on 16 vCPUs (AMD EPYC).", "r²SCAN single point with band energies, 3 runs (4 atoms, 576 k-points): from 8 s (bands at 53 k-points) to 14 s (bands at 270 k-points) on 4 vCPUs (AMD EPYC), summing to 30 s.", "r²SCAN single point with band energies (4 atoms, 576 k-points, bands at 831 k-points): 12 s on 16 vCPUs (AMD EPYC).", "r²SCAN single point with density of states (4 atoms, 1,728 k-points): 17 s on 4 vCPUs (AMD EPYC).", "r²SCAN+SOC single point with density of states (4 atoms, 1,728 k-points): 16 s on 16 vCPUs (AMD EPYC).", "r²SCAN+SOC single point with band energies (4 atoms, 1,728 k-points, bands at 13 k-points): 13 s on 16 vCPUs (AMD EPYC).", "Together these used 31 vCPU-minutes."]}}